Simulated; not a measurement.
{"material": "bilayer CoBr₂", "family": "bilayers of layered halides, oxides and other crystals", "design": {"layer": "CoBr2"}, "joint": "bilayer CoBr₂", "method": "Two layers in vacuum, at 0 K, with their atoms and lattice relaxed in r²SCAN+rVV10 (PAW, 500 eV, and 700 eV for the lattice). They are also pressed up to 1.2 Å closer and relaxed again, and the lower minimum is kept. Stiffnesses are those between the layers' centres of mass, with each plane of atoms free to move as a whole, and that for shear is the mean of two directions. The parted layers keep the joint's lattice. Where a crystal has two unlike gaps that alternate, only one is calculated. Band gaps are found on a k-mesh, where any spin–orbit shift is r²SCAN's, and any shift to HSE06 is interpolated from a mesh that may be coarser. Energies and forces have no spin–orbit coupling or dipole correction. No other stacking, magnetic order or charge-density wave is sought.", "check_against_measurements": {"summary": "The gap was compared with those of 43 bulk crystals (Crystallography Open Database), 36 of them with halogens outermost. On the 40 that gave a value it was 0.02 Å too wide on average, and 0.11 Å off in a change between two of them, against 1.0 Å for predicting none. Only three had gaps under 2 Å, which came out about 0.16 Å too narrow, and without them the error is 0.09 Å against 0.46. All but one had at most 8 atoms in a layer's cell, as only half of the list does. The comparison leaves out hydroxides, which are unchecked, and five layers with pnictogens outermost that had been compared earlier, one of which was 1.1 Å wider than its bulk crystal. The stiffnesses were compared with 13 crystals' each, nearly all from a bulk crystal's elastic constants or vibrations, which needn't be a bilayer's. A change in the shear stiffness was off by a factor of 2.3, against 2.7 for predicting none, and one in the normal stiffness by a factor of 2.6, which is no better than predicting none. Without that same pnictogen the factors are 1.5 and 1.9. The work of separation is unchecked.", "properties": {"gap between the layers": {"bar": "met", "least_change_taken_as_resolved": "0.35 Å"}}, "failed": {"normal stiffness": "an error in a change of 0.96 in the logarithm, against a bar of 0.25 and 0.88 for predicting no change"}}, "start": "The layers began as they lie in a crystal whose cell was measured, of space group 164 (the Crystallography Open Database's entry 9016149; Wilkinson et al., Physical Review, 1959). Their gap began at 3.08 Å. Once relaxed, they were pressed 1.2 Å closer and relaxed again, which led to the same energy, within 0.002 J/m².", "spins": "The spins began parallel. In one layer as it began, they lower the cell's energy by 1.62 eV. The cell's moment is 6.00 μB.", "k_mesh": [17, 17], "values": {"normal_stiffness_GPa_per_nm": 44.3, "breathing_mode_per_cm": 28.7, "breathing_mode_share_of_rigid_motion": 1.0, "shear_stiffness_GPa_per_nm": 10.3, "shear_modes_per_cm": [13.8, 13.8], "gap_between_outermost_nuclei_angstrom": 3.254, "nearest_atoms": "Br–Br", "nearest_distance_angstrom": 3.9, "work_of_separation_J_per_m2": 0.214, "rigid_pull_angstrom_and_J_per_m2": [[-0.353, 0.0423], [-0.173, 0.0084], [0.007, 0.0], [0.187, 0.0067], [0.367, 0.0213], [0.547, 0.0394], [0.727, 0.0584], [0.907, 0.0766], [1.087, 0.0933]], "one_layer_as_it_lies_in_the_joint": {"method": "HSE06 without spin–orbit coupling", "band_gap_eV": 3.5}, "bilayer": {"method": "HSE06 without spin–orbit coupling", "band_gap_eV": 3.47}}, "structure_before_relaxing": {"lattice_angstrom": [[3.728, 0.0, 0.0], [-1.864, 3.2285, 0.0], [0.0, 0.0, 25.92]], "symbols": ["Co", "Br", "Br", "Co", "Br", "Br"], "positions_angstrom": [[0.0, 0.0, 9.876], [1.864, 1.076, 8.333], [0.0, 2.152, 11.418], [0.0, 0.0, 16.044], [1.864, 1.076, 14.502], [0.0, 2.152, 17.587]], "layer": [0, 0, 0, 1, 1, 1]}, "structure": {"lattice_angstrom": [[3.7186, 0.0, 0.0], [-1.8593, 3.2204, 0.0], [0.0, 0.0, 25.92]], "symbols": ["Co", "Br", "Br", "Co", "Br", "Br"], "positions_angstrom": [[0.0, 0.0, 9.901], [1.859, 1.073, 8.472], [0.0, 2.147, 11.329], [0.0, 0.0, 16.012], [1.859, 1.073, 14.584], [0.0, 2.147, 17.441]], "layer": [0, 0, 0, 1, 1, 1]}, "run_times": ["r²SCAN+rVV10 single points (3 atoms): 6 s on 4 vCPUs (AMD EPYC).", "r²SCAN+rVV10 single points (3 atoms): 6 s on 16 vCPUs (AMD EPYC).", "r²SCAN+rVV10 relaxation of the lattice in the DFT code, 2 runs (6 atoms): 48 to 88 s each on 16 vCPUs (AMD EPYC).", "r²SCAN+rVV10 relaxation, 3 runs (3 to 6 atoms): 7 to 15 s each on 16 vCPUs (AMD EPYC, Intel Xeon).", "r²SCAN+rVV10 single points, 13 runs (6 atoms): 18 to 145 s each on 16 vCPUs (AMD EPYC, Intel Xeon).", "r²SCAN+rVV10 band edges, 4 runs (3 to 6 atoms): 5 to 14 s each on 16 vCPUs (AMD EPYC, Intel Xeon).", "HSE06 band edges, 2 runs (3 to 6 atoms): 110 to 131 s each on 16 vCPUs (AMD EPYC, Intel Xeon)."]}